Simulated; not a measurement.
{"formula": "TmAgSe2", "space_group": "P2_12_12_1", "property": "effective masses", "method": {"name": "r²SCAN without spin–orbit coupling or phonons, as the bare bands' conductivity masses, averaged over each edge's carriers at 300 K", "program": "Our DFT code and BoltzTraP2 26.3.1", "known_error": "We have no test with 4f electrons in the core, and in our tests against HSE06 with spin–orbit coupling, r²SCAN's mean masses were 8% off for the electrons of 12 semiconductors and 13% off for the holes of nine, which were mostly too light."}, "notes": ["A carrier's mass is the harmonic mean over directions.", "The distance to the next band is the least at one k-point, among the states within 0.1 eV of the edge.", "Real 4f levels, which are left out, can lie within the gap, and then take the place of a band edge.", "The remaining notes are on the crystal's structure and ground state.", "Tm is calculated as trivalent, with its 4f electrons held in the core, so their moment and levels are left out. Its PAW file is pslibrary's, regenerated with an added f projector that was set by agreement with VASP.", "Tm's empty 4f level may really lie below the conduction band, and narrow the gap.", "r²SCAN puts Cu's and Ag's filled d levels too high, so such a compound's gap is typically 0.6 to 1.1 eV too narrow, and can close."], "structure": {"cell": {"a": 4.169, "b": 6.803, "c": 13.614}, "sites": [["Ag", "4a", 0.0122, 0.208, 0.3761], ["Tm", "4a", 0.2275, 0.7098, 0.3715], ["Se", "4a", 0.2271, 0.585, 0.7258], ["Se", "4a", 0.2324, 0.9846, 0.5276]], "relaxed_in": "r²SCAN", "starting_structure": "a calculated one from the Materials Project"}, "values": {"electron_mass_mₑ": 0.87, "electron_masses_by_direction_mₑ": {"along a": 0.42, "along b": 1.6, "along c": 2.4}, "electron_density_of_states_mass_mₑ": 1.3, "effective_density_of_conduction_states_at_300_K_per_cm3": 3.8e+19, "conduction_bottom_at": "Γ", "distance_to_the_next_conduction_band_eV": 0.0, "hole_mass_mₑ": 0.61, "hole_masses_by_direction_mₑ": {"along b": 0.46, "along c": 0.6, "along a": 0.92}, "hole_density_of_states_mass_mₑ": 0.62, "effective_density_of_valence_states_at_300_K_per_cm3": 1.2e+19, "valence_top_at": "Γ", "distance_to_the_next_valence_band_eV": 0.28}, "ground_state": {"method": "r²SCAN", "program": "our DFT code", "energy_above_hull_meV_per_atom": 5, "magnetic_order_without_4f_moments": "none"}, "notes_on_the_results": {"notes": ["The remaining notes are on the crystal's structure and ground state.", "The crystal lies 5 meV per atom above another structure of this formula, one built by analogy with a form of TmAgTe₂, in space group P-42_1m."]}, "run_times": {"this_property": ["Our DFT code, r²SCAN single point with band energies, 6 runs (16 atoms, 24 k-points): from 19 s (bands at 40 k-points) to 99 s (bands at 320 k-points) on 16 vCPUs (AMD EPYC), summing to 6.3 min.", "BoltzTraP2, band interpolation and Boltzmann transport (16 atoms, 7 bands, 497 irreducible k-points): 23 s on 4 vCPUs (AMD EPYC).", "Together these used 1.7 vCPU-hours."]}}